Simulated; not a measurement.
{"formula": "YAsO4", "space_group": "I4_1/amd", "property": "the gap in a hybrid made for molecules, with unscreened exchange at long range", "method": {"name": "a long-range corrected hybrid, starting from the crystal as relaxed in r²SCAN", "program": "dft", "settings": {"hybrid": "LC-wPBE"}, "run_in": "LC-ωPBE", "as_run": ["The DFT code calculated the crystal as relaxed in r²SCAN, with no atom moved, in LC-ωPBE, which has no exact exchange at short range and 100% at long range, on PBE."], "in_general": "CAM-B3LYP (Yanai et al., 2004) and LC-ωPBE (Vydrov and Scuseria, 2006) lack a crystal's screening. Spin–orbit coupling and zero-point motion are left out. Allowing for those, in our tests CAM-B3LYP's gaps were 1 to 3 eV too wide in semiconductors and main-group oxides, and LC-ωPBE's 4 to 5, reaching 5 and 7 with partly filled d shells. CAM-B3LYP was within about 1 eV in alkali halides and alkaline-earth fluorides. The DFT code gives the levels and the moments. Our own scripts find the band edges, taking levels between the k-mesh's points from a like hybrid of shorter range."}, "notes": ["The DFT code calculated the crystal as relaxed in r²SCAN, with no atom moved, in LC-ωPBE, which has no exact exchange at short range and 100% at long range, on PBE."], "values": {"band_gap_by_LC-ωPBE_in_eV": 11.89}, "structure": {"origin_choice": 2, "cell": {"a": 7.067, "c": 6.297}, "sites": [["Y", "4a", 0, 0.75, 0.125], ["As", "4b", 0, 0.25, 0.375], ["O", "16h", 0, 0.0686, 0.2008]], "relaxed_in": "r²SCAN", "starting_structure": "a calculated one from the Materials Project"}, "notes_on_the_results": {"notes": ["Band gap (LC-ωPBE): 11.89 eV, direct, at Γ. r²SCAN's own gap is 4.87 eV, and direct."]}, "run_times": {"this_calculation": ["LC-ωPBE single point (12 atoms, 32 k-points): 19 s on 16 vCPUs (Intel Xeon).", "The DFT code, double-range-separated hybrid single point with band energies (12 atoms, 32 k-points, bands at 2 k-points): 24 s on 16 vCPUs (Intel Xeon).", "Together these used 11 vCPU-minutes."]}}